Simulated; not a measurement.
{"formula": "Yb2Te5O13", "space_group": "P-1", "property": "electric field gradients and quadrupole couplings", "method": {"name": "r²SCAN+rVV10", "program": "dft", "known_error": "In our tests on 74 crystals, none a known magnet or with a U, 83 quadrupole couplings lay typically 10% from the measured ones, but small ones can be far off, and in four salts with nearly degenerate d orbitals Fe's Mössbauer splittings were mostly 1.6 to 3 times too large."}, "notes": ["The gradients are for atoms at rest. Vzz is the tensor's principal value of largest size. A coupling is the size of eQVzz/h, for the isotope's tabulated quadrupole moment Q (Stone, IAEA, INDC(NDS)-0833, 2021). A site's number counts its element's sites in the structure's order.", "Spin–orbit coupling is left out, which can move the gradients at and beside Yb and Te. In our tests it moved some heavy elements' by next to nothing, and Bi's in Bi₂Se₃ by over half.", "The gradients are those of the magnetic state, whose order, uneven filling of the orbitals or slight distortion can give a site a gradient or an asymmetry that the structure's symmetry forbids. Where it makes a site's atoms differ, the largest is given. An NQR line leaves out the hyperfine field of that order, which would split it.", "The remaining notes are on the crystal's structure and ground state.", "r²SCAN binds trivalent Yb too weakly, by about 0.6 eV for each Yb atom beyond its usual error, and divalent YbCl₂ by 0.4, in our tests against measurement. It also puts Yb's filled 4f levels too high, which narrows the gap of a compound of divalent Yb or closes it.", "Beside the open 4f shell of trivalent Ce, Eu or Yb, the gap in r²SCAN+rVV10 usually opens at the 4f levels, and was 4 to 8 times too narrow in our tests on five oxides.", "r²SCAN+rVV10 can choose the wrong magnetic order, or give one to a crystal that really has none."], "caution": "Some of these results are doubtful; see the notes after them.", "structure": {"cell": {"a": 6.854, "b": 8.581, "c": 10.42, "alpha": 88.43, "beta": 86.63, "gamma": 74.73}, "sites": [["Yb", "2i", 0.0005, 0.2603, 0.2614], ["Yb", "2i", 0.4486, 0.4709, 0.3195], ["Te", "2i", 0.1271, 0.3494, 0.6047], ["Te", "2i", 0.1573, 0.804, 0.1348], ["Te", "2i", 0.2728, 0.396, 0.9811], ["Te", "2i", 0.2912, 0.8804, 0.4706], ["Te", "2i", 0.4362, 0.905, 0.8027], ["O", "2i", 0.0426, 0.3515, 0.0648], ["O", "2i", 0.0578, 0.8215, 0.5362], ["O", "2i", 0.0626, 0.2696, 0.7802], ["O", "2i", 0.0624, 0.0162, 0.1915], ["O", "2i", 0.1272, 0.4924, 0.3981], ["O", "2i", 0.2337, 0.4995, 0.6845], ["O", "2i", 0.3137, 0.7351, 0.7905], ["O", "2i", 0.3275, 0.2241, 0.2782], ["O", "2i", 0.3367, 0.7391, 0.2678], ["O", "2i", 0.3369, 0.5132, 0.1154], ["O", "2i", 0.3448, 0.9847, 0.6228], ["O", "2i", 0.4588, 0.1921, 0.0171], ["O", "2i", 0.4676, 0.6724, 0.4981]], "relaxed_in": "r²SCAN+rVV10", "starting_structure": "a measured one from the Crystallography Open Database"}, "values": {"sites": {"Yb1": {"Vzz_1e21_V_per_m2": null}, "Yb2": {"Vzz_1e21_V_per_m2": null}, "Te1": {"Vzz_1e21_V_per_m2": -49.9, "asymmetry": 0.45}, "Te2": {"Vzz_1e21_V_per_m2": -49.3, "asymmetry": 0.36}, "Te3": {"Vzz_1e21_V_per_m2": -49.4, "asymmetry": 0.12}, "Te4": {"Vzz_1e21_V_per_m2": -48.1, "asymmetry": 0.18}, "Te5": {"Vzz_1e21_V_per_m2": -52.4, "asymmetry": 0.37}, "O1": {"Vzz_1e21_V_per_m2": 10.5, "asymmetry": 0.07, "Vzz_axis": "towards a neighbouring Te", "isotope": "17O", "quadrupole_coupling_size_MHz": 6.53, "highest_NQR_line_MHz": 1.96}, "O2": {"Vzz_1e21_V_per_m2": 10.5, "asymmetry": 0.33, "Vzz_axis": "towards a neighbouring Te", "isotope": "17O", "quadrupole_coupling_size_MHz": 6.5, "highest_NQR_line_MHz": 1.91}, "O3": {"Vzz_1e21_V_per_m2": 13.0, "asymmetry": 0.57, "Vzz_axis": "at 23° to its shortest bond (to Te)", "isotope": "17O", "quadrupole_coupling_size_MHz": 8.06, "highest_NQR_line_MHz": 2.29}, "O4": {"Vzz_1e21_V_per_m2": 8.63, "asymmetry": 0.35, "Vzz_axis": "towards a neighbouring Te", "isotope": "17O", "quadrupole_coupling_size_MHz": 5.34, "highest_NQR_line_MHz": 1.56}, "O5": {"Vzz_1e21_V_per_m2": 9.97, "asymmetry": 0.29, "Vzz_axis": "towards a neighbouring Te", "isotope": "17O", "quadrupole_coupling_size_MHz": 6.17, "highest_NQR_line_MHz": 1.82}, "O6": {"Vzz_1e21_V_per_m2": 9.6, "asymmetry": 0.18, "Vzz_axis": "towards a neighbouring Te", "isotope": "17O", "quadrupole_coupling_size_MHz": 5.94, "highest_NQR_line_MHz": 1.77}, "O7": {"Vzz_1e21_V_per_m2": 11.1, "asymmetry": 0.25, "Vzz_axis": "towards a neighbouring Te", "isotope": "17O", "quadrupole_coupling_size_MHz": 6.85, "highest_NQR_line_MHz": 2.03}, "O8": {"Vzz_1e21_V_per_m2": 11.3, "asymmetry": 0.33, "Vzz_axis": "towards a neighbouring Te", "isotope": "17O", "quadrupole_coupling_size_MHz": 6.99, "highest_NQR_line_MHz": 2.05}, "O9": {"Vzz_1e21_V_per_m2": 10.3, "asymmetry": 0.2, "Vzz_axis": "towards a neighbouring Te", "isotope": "17O", "quadrupole_coupling_size_MHz": 6.36, "highest_NQR_line_MHz": 1.89}, "O10": {"Vzz_1e21_V_per_m2": 9.96, "asymmetry": 0.27, "Vzz_axis": "towards a neighbouring Te", "isotope": "17O", "quadrupole_coupling_size_MHz": 6.16, "highest_NQR_line_MHz": 1.82}, "O11": {"Vzz_1e21_V_per_m2": 10.5, "asymmetry": 0.39, "Vzz_axis": "at 14° to its shortest bond (to Te)", "isotope": "17O", "quadrupole_coupling_size_MHz": 6.52, "highest_NQR_line_MHz": 1.9}, "O12": {"Vzz_1e21_V_per_m2": 10.6, "asymmetry": 0.37, "Vzz_axis": "at 15° to its shortest bond (to Te)", "isotope": "17O", "quadrupole_coupling_size_MHz": 6.55, "highest_NQR_line_MHz": 1.92}, "O13": {"Vzz_1e21_V_per_m2": 11.0, "asymmetry": 0.09, "Vzz_axis": "towards a neighbouring Te", "isotope": "17O", "quadrupole_coupling_size_MHz": 6.81, "highest_NQR_line_MHz": 2.04}}}, "ground_state": {"method": "r²SCAN+rVV10", "program": "dft", "energy_above_hull_meV_per_atom": 1, "magnetic_order": "antiferromagnetic", "kind_of_order_is_decided_in_this_method": false}, "notes_on_the_results": {"notes": ["In 10²¹ V/m², Vzz comes out as −13.4 (asymmetry 0.54) at Yb1 and −12.7 (asymmetry 0.75) at Yb2. That isn't given as a value, since the f shell may be partly filled, and this calculation can't be relied on for which of its orbitals are filled.", "The remaining notes are on the crystal's structure and ground state.", "One compound that might be among its lowest competing phases, Yb₃Te₄O₁₁ (structure by analogy, space group P-1, with 36 atoms in its primitive cell), went uncalculated, so the energy above the hull may be too low.", "The magnetic order is undecided, since the lowest states are too close to rank with confidence.", "The ground state's band edges weren't searched for again with spin–orbit coupling, so its gap with that may be too wide."]}, "run_times": {"this_property": ["r²SCAN+rVV10 single point with electric field gradients, with its SCF unconverged (40 atoms, 72 k-points, spin-polarised): 22 min on 16 vCPUs (AMD EPYC).", "r²SCAN+rVV10 single point with electric field gradients (40 atoms, 72 k-points, spin-polarised): 20 min on 32 vCPUs (Intel Xeon).", "r²SCAN+rVV10 single point, with its SCF unconverged (40 atoms, 72 k-points, spin-polarised): 20 min on 16 vCPUs (AMD EPYC).", "r²SCAN+rVV10 single point (40 atoms, 72 k-points, spin-polarised): 33 min on 32 vCPUs (AMD EPYC).", "Together these used 39 vCPU-hours."]}}